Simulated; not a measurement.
{"formula": "Sr3Au4Si2", "space_group": "C2/m", "property": "plasma frequency and Fermi velocity", "method": {"name": "r²SCAN", "program": "The DFT code and BoltzTraP2 26.3.1", "known_error": "In our tests on 28 metals, its plasma frequencies missed the measured ones by 13% in the median and were mostly too high, most of all in the magnets Fe and FeSn, at 1.7 and 2.6 times the measured."}, "notes": ["BoltzTraP2 interpolated the bands from 5906 irreducible k-points. The sums over the Fermi surface are at 300 K, without spin–orbit coupling. The plasma frequency is Drude's, unscreened. All electrons are taken to have one mean free path λ, which isn't calculated. Correlations that make electrons heavier are left out."], "structure": {"cell": {"a": 11.673, "b": 4.426, "c": 8.869, "beta": 101.07}, "sites": [["Sr", "2a", 0, 0, 0], ["Sr", "4i", 0.3327, 0, 0.3338], ["Au", "4i", 0.0592, 0, 0.3762], ["Au", "4i", 0.288, 0, 0.9249], ["Si", "4i", 0.3972, 0, 0.7146]], "relaxed_in": "r²SCAN", "starting_structure": "a calculated one from the Alexandria database"}, "values": {"plasma_frequency_eV": 2.91, "rms_fermi_velocity_1e5_m_per_s": 4.29, "resistivity_times_mean_free_path_1e-16_ohm_m2": 30.4, "lowest_plasma_frequency_eV": 1.23, "highest_plasma_frequency_eV": 4.28, "resistivity_times_mean_free_path_along_best_axis_1e-16_ohm_m2": 14.7, "resistivity_times_mean_free_path_along_worst_axis_1e-16_ohm_m2": 109}, "ground_state": {"method": "r²SCAN", "program": "dft", "energy_above_hull_meV_per_atom": 17, "magnetic_order": "none"}, "notes_on_the_results": {"notes": ["The plasma frequency is 4.28 eV along b, 2.35 at 16° from c and 1.23 at 16° from the normal to the bc plane, with a root mean square of 2.91. On their own k-mesh, these sums have 0.44 states per eV and atom at the Fermi level.", "The resistivity times λ is 14.7 × 10⁻¹⁶ Ω m² along b, 46.8 normal to the ab plane and 109 along a, with a harmonic mean of 30.4."]}, "run_times": {"this_property": ["r²SCAN single point with band energies, 14 runs (9 atoms, 200 k-points): from 13 s (bands at 112 k-points) to 35 s (bands at 1,181 k-points) on 16 vCPUs (AMD EPYC), summing to 5.5 min.", "BoltzTraP2, band interpolation and Boltzmann transport, 4 runs (9 atoms, 5 bands): from 3 s (112 irreducible k-points) to 20 s (2,023 irreducible k-points) on 4 vCPUs (AMD EPYC), summing to 32 s.", "BoltzTraP2, band interpolation and Boltzmann transport (9 atoms, 5 bands, 5,906 irreducible k-points): 2.0 min on 32 vCPUs (AMD EPYC).", "Together these used 2.6 vCPU-hours."]}}